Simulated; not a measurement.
{"formula": "YMnS3", "space_group": "Pnma", "property": "electric field gradients and quadrupole couplings", "method": {"name": "r²SCAN", "program": "dft", "known_error": "In our tests on 74 crystals, none a known magnet or with a U, 83 quadrupole couplings lay typically 10% from the measured ones, but small ones can be far off, and in four salts with nearly degenerate d orbitals Fe's Mössbauer splittings were mostly 1.6 to 3 times too large."}, "notes": ["The gradients are for atoms at rest. Vzz is the tensor's principal value of largest size. A coupling is the size of eQVzz/h, for the isotope's tabulated quadrupole moment Q (Stone, IAEA, INDC(NDS)-0833, 2021). A site's number counts its element's sites in the structure's order.", "The gradients are those of the magnetic state, whose order, uneven filling of the orbitals or slight distortion can give a site a gradient or an asymmetry that the structure's symmetry forbids. Where it makes a site's atoms differ, the largest is given. An NQR line leaves out the hyperfine field of that order, which would split it.", "The remaining notes are on the crystal's structure and ground state.", "r²SCAN can give a metal moments that are too large, or that the real one lacks, and can choose the wrong order."], "caution": "Some of these results are doubtful; see the notes after them.", "values": {"sites": {"Y": {"Vzz_1e21_V_per_m2": -5.08, "asymmetry": 0.13}, "Mn": {"Vzz_1e21_V_per_m2": 2.02, "asymmetry": 0.27, "Vzz_axis": "at 77° to its shortest bond (to S)", "isotope": "55Mn", "quadrupole_coupling_size_MHz": 16.1, "highest_NQR_line_MHz": 4.76}, "S1": {"Vzz_1e21_V_per_m2": 7.09, "asymmetry": 0.59, "isotope": "33S", "quadrupole_coupling_size_MHz": 11.9, "highest_NQR_line_MHz": 6.28}, "S2": {"Vzz_1e21_V_per_m2": 7.43, "asymmetry": 0.16, "isotope": "33S", "quadrupole_coupling_size_MHz": 12.5, "highest_NQR_line_MHz": 6.26}}}, "structure": {"cell": {"a": 7.06, "b": 8.928, "c": 6.213}, "sites": [["Y", "4c", 0.1117, 0.25, 0.4582], ["Mn", "4a", 0, 0, 0], ["S", "4c", 0.4681, 0.25, 0.6303], ["S", "8d", 0.1735, 0.5576, 0.6848]], "relaxed_in": "r²SCAN", "starting_structure": "a calculated one from the Alexandria database"}, "ground_state": {"method": "r²SCAN", "program": "dft", "energy_above_hull_meV_per_atom": 15, "magnetic_order": "ferromagnetic"}, "notes_on_the_results": {"notes": ["By Löwdin's projections, Mn's d orbitals hold 5.34 electrons, and dxy + dx²−y² − (dxz + dyz)/2 − dz² is −0.08, with z along the axis of Vzz. These counts move charge from anions to cations, so they compare only between sites with like neighbours, and to about 0.03 electron. A positive imbalance makes Vzz more positive, but uneven p orbitals, which aren't counted, often outweigh it.", "At Y, S1 and S2, a coarser mesh of k-points may change the gradient by up to a quarter, or by 0.04 × 10²¹ V/m² where it is small.", "The remaining notes are on the crystal's structure and ground state.", "The gap depends on the magnetic order: on the k-points of the final runs in r²SCAN, an order with opposed spins at +9.5 meV per Mn has a gap of about 0.3 eV, where the given order has none.", "The ground state's bands, in r²SCAN, touch or overlap only slightly, and that functional can close a real gap."]}, "run_times": {"this_property": ["r²SCAN single point with electric field gradients, 2 runs (20 atoms, spin-polarised): 39 s (240 k-points) and 58 s (490 k-points) on 16 vCPUs (AMD EPYC).", "r²SCAN single point (20 atoms, 256 k-points, spin-polarised): 56 s on 16 vCPUs (AMD EPYC).", "Together these used 41 vCPU-minutes."]}}